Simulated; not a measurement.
{"formula": "CoSb2F12", "space_group": "P-1", "property": "dielectric response", "method": {"name": "r²SCAN+U+rVV10 (U = 2.3 eV on Co) finite displacements for the vibrations and the Born charges, by forces and Berry phases, and HSE06 perturbation theory for the electronic permittivity, at 0 K, in its magnetic order", "program": "dft", "known_error": "In our tests of this method on magnetic insulators in which HSE06 gave a value, most of them with a U, the electronic permittivity was typically 5% from the measured one (12 crystals, whose mean errors reached 10%), and the static one typically 7% (15, many measured at room temperature, whose mean errors reached 21%), but no tested crystal was made of layers or chains."}, "notes": ["Perturbation theory here doesn't take r²SCAN with spin, so the electronic permittivity is HSE06's, on the same structure.", "The indices and the reflectance, at normal incidence, hold well below the gap and above the vibrations, and the polarisability is by Clausius and Mossotti's relation. A single permittivity is a mean over directions, and the single index and the reflectance follow from the mean electronic permittivity. The principal indices are listed lowest first, and the birefringence is their spread.", "Tensors have x along a and y in the plane of a and b, and a Born tensor is that of the atom at its site's listed position, with a row for each direction of the field. An element's sites are numbered in the structure's order.", "The listed frequencies are harmonic, at Γ and transverse, with each degenerate set given once. Stability away from Γ wasn't calculated.", "The values leave out spin–orbit coupling.", "The remaining notes are on the crystal's structure and ground state.", "In our tests on five chlorides and bromides, the gap in r²SCAN with a U was up to 1.5 eV too narrow. We have tested no fluoride, whose gap may be several eV too narrow.", "r²SCAN+U+rVV10 can choose the wrong magnetic order, or give one to a crystal that really has none."], "values": {"static_permittivity": 4.6, "electronic_permittivity": 2.19, "ionic_permittivity": 2.41, "refractive_index": 1.48, "principal_refractive_indices": [1.476, 1.478, 1.482], "birefringence": 0.005, "reflectance_below_the_gap": 0.037, "electronic_polarisability_Å3_per_formula_unit": 13.0, "static_permittivity_tensor": [[4.4, -0.08, 0.03], [-0.08, 4.91, -0.13], [0.03, -0.13, 4.49]], "electronic_permittivity_tensor": [[2.18, 0, 0], [0, 2.2, 0], [0, 0, 2.18]], "born_charges_e": [{"site": "Co", "mean": 2.35, "tensor": [[2.27, -0.07, -0.24], [0.05, 2.58, -0.09], [0.21, -0.07, 2.19]]}, {"site": "Sb", "mean": 4.23, "tensor": [[4.23, 0.04, 0.13], [-0.05, 4.15, 0.04], [-0.18, 0.03, 4.3]]}, {"site": "F1", "mean": -0.79, "tensor": [[-0.72, 0.05, -0.18], [0.06, -0.66, 0.09], [-0.18, 0.11, -0.99]]}, {"site": "F2", "mean": -1.01, "tensor": [[-0.7, 0.09, 0.08], [0.08, -1.38, -0.55], [0.07, -0.49, -0.96]]}, {"site": "F3", "mean": -1.03, "tensor": [[-1.25, -0.42, 0.42], [-0.4, -0.89, 0.31], [0.39, 0.27, -0.94]]}, {"site": "F4", "mean": -1.0, "tensor": [[-1.07, 0.31, -0.4], [0.32, -0.87, 0.32], [-0.36, 0.29, -1.06]]}, {"site": "F5", "mean": -0.78, "tensor": [[-0.91, -0.17, -0.02], [-0.18, -0.79, -0.02], [0.03, 0.01, -0.64]]}, {"site": "F6", "mean": -0.79, "tensor": [[-0.72, 0.14, 0.08], [0.16, -0.86, -0.13], [0.13, -0.18, -0.8]]}], "infrared_active_frequencies_cm-1": [96, 104, 115, 165, 173, 179, 203, 214, 231, 251, 260, 273, 318, 339, 353, 510, 523, 584, 677, 680, 692], "permittivity_that_each_adds": [0.09, 0.01, 0.06, 0.14, 0.12, 0.31, 0.18, 0.22, 0.24, 0.21, 0.13, 0.04, 0.07, 0.11, 0.07, 0.09, 0.08, 0.11, 0.05, 0.05, 0.05], "other_optical_frequencies_cm-1": [78, 84, 95, 128, 134, 166, 190, 207, 217, 261, 281, 287, 301, 317, 337, 487, 496, 622, 675, 681, 706], "highest_polar_longitudinal_frequency_cm-1": 725}, "structure": {"cell": {"a": 4.948, "b": 5.365, "c": 8.515, "alpha": 74.48, "beta": 89.87, "gamma": 62.85}, "sites": [["Co", "1a", 0, 0, 0], ["Sb", "2i", 0.2616, 0.5109, 0.7323], ["F", "2i", 0.0354, 0.2583, 0.4499], ["F", "2i", -0.0016, 0.7318, 0.8698], ["F", "2i", 0.0683, 0.2626, 0.7987], ["F", "2i", 0.463, 0.7441, 0.061], ["F", "2i", 0.453, 0.7439, 0.7138], ["F", "2i", 0.4606, 0.7458, 0.3699]], "relaxed_in": "r²SCAN+U+rVV10 (U = 2.3 eV on Co)", "starting_structure": "a guess, made by putting other elements into another crystal's structure, and relaxing or resizing it with learned potentials"}, "ground_state": {"method": "r²SCAN+U+rVV10", "program": "dft", "energy_above_hull_meV_per_atom": 0, "magnetic_order": "antiferromagnetic"}, "notes_on_the_results": {"notes": ["Light that passes straight through the layers has indices of 1.478 and 1.482, which differ by 0.004.", "For a field straight across the layers the static permittivity is 4.49. Of the 2.41 that the ions add to the mean permittivity, 0.31 comes from the vibration at 179 cm⁻¹ (kinetic energy 58% F and 42% Co), 0.24 from that at 231 cm⁻¹ (82% F and 13% Sb) and 0.22 from that at 214 cm⁻¹ (52% F, 29% Co and 19% Sb). The lowest vibration that adds 0.1 or more is at 165 cm⁻¹ (89% F and 10% Co), and adds 0.14. The polar vibrations' mean frequency, weighted by what each adds and taken over inverse squares, is 225 cm⁻¹. That leaves out those under 115 cm⁻¹, which together add only 0.10.", "The lowest optical vibration's kinetic energy is 53% F and 47% Sb, and the highest one's 82% F and 18% Sb.", "The structure's symmetry forbids piezoelectricity.", "For comparison, the crystal was relaxed again and calculated wholly in PBEsol, with a U of 3.32 eV on Co, without dispersion forces. Its volume there is 15.0% larger. Its gap on the k-mesh is then 3.26 eV. That gives a mean electronic permittivity of 2.22 and a static one of 4.34, with the lowest vibration at 57 cm⁻¹. That relaxation, and any run in PBEsol with phonons or Berry phases, count in this record's times, but not in its values."]}, "run_times": {"this_property": ["r²SCAN+U+rVV10 finite-difference Γ-point phonons with their ground state (30 atoms, 30 k-points, spin-polarised): 17 min on 16 vCPUs (AMD EPYC).", "r²SCAN+U+rVV10 single point with Berry-phase polarisation, 46 runs (30 atoms, 45 k-points, spin-polarised): 16 to 47 s each on 16 vCPUs (AMD EPYC), summing to 30 min.", "HSE06 single point (30 atoms, 12 k-points, spin-polarised): 6.6 min on 16 vCPUs (AMD EPYC).", "HSE06 DFPT permittivity and Born charges with their ground state (30 atoms, 12 k-points, further k-points of its own for the field's response, spin-polarised): 4.9 min on 32 vCPUs (AMD EPYC).", "PBEsol+U single point, 2 runs (30 atoms, 30 k-points, spin-polarised): 12 s each on 16 vCPUs (AMD EPYC).", "PBEsol+U search for the lowest filling of the orbitals (30 atoms, 12 k-points, spin-polarised, light settings): 1.8 min on 4 vCPUs (AMD EPYC).", "PBEsol+U relaxation, 3 runs (30 atoms, spin-polarised): from 18 s (30 k-points, 2 steps) to 44 s (30 k-points, 11 steps) on 16 vCPUs (AMD EPYC), summing to 99 s.", "PBEsol+U single point with band energies, 2 runs (30 atoms, 96 k-points, spin-polarised): 33 s (bands at 21 k-points) and 42 s (bands at 68 k-points) on 16 vCPUs (AMD EPYC).", "PBEsol+U DFPT Γ-point phonons, permittivity and Born charges with their ground state (30 atoms, 30 k-points, spin-polarised): 2.0 h on 16 vCPUs (AMD EPYC).", "Together these used 50 vCPU-hours."]}}